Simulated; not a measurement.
{"property": "capture of carriers at a defect's level", "host": "β-Ga₂O₃", "formula": "Ga2O3", "space_group": "C2/m", "defect": "In on a site of Ga next to a vacancy of Ga", "symbol": "In_Ga–v_Ga", "level": "(-1/-2)", "lies_on": "site 1 of Ga's 2 kinds (4 O at a mean 1.84 Å in the crystal) and site 2 of Ga's 2 kinds (6 O at a mean 2.00 Å in the crystal)", "series": ["Capture at the levels of In_Ga–v_Ga in β-Ga₂O₃", "Capture at the (-1/-2) level of In_Ga in β-Ga₂O₃, alone and with a neighbouring defect", "Capture at the (-1/-2) level of v_Ga in β-Ga₂O₃, alone and with a neighbouring defect"], "method": "Every value is calculated by DFT, and not measured, in our plane-wave PAW DFT code. Each is under its method's name: the screened hybrid HSE06; DD-r²SCAN, which is r²SCAN with a share of 1/ε∞ = 0.265 of unscreened exact exchange; the middle-range hybrid HISS; or plain r²SCAN, whose gap is too narrow. The cell has 170 sites, on r²SCAN's lattice, with one mean-value k-point and smooth cutoffs centred on 510 eV (HSE06 and HISS) and 540 eV (DD-r²SCAN and r²SCAN). Each charge's start came from a search of many sites, shapes and spins in r²SCAN and HSE06, on an earlier build. HSE06 relaxed those starts. To find two states that a downhill path joins, one charge's structure is then given the other charge and relaxed. Each method relaxed both states at those spins, and followed each along the line through the minima, with closed shells kept unpolarised. Lower electronic states were searched for at both minima's structures, and not at the other points. The points take a looser SCF tolerance than the default, which moved a test's energy by under 0.2 meV. Where the carrier leaves its orbital on the defect, the difference of the two curves is extended as a straight line. Levels have Kumagai and Oba's correction (Phys. Rev. B 89, 195205), and count from that method's own band edges. The ions beyond the cell are added, as a second vibration that a point charge displaces, to the relaxation energies, Huang–Rhys factors, light, barriers and cross-sections. Cross-sections follow Alkauskas, Yan and Van de Walle (Phys. Rev. B 90, 075202), on each method's anharmonic curves. All take HSE06's electron–phonon coupling with the bands within 26 meV of the edge, uncorrected for the cell's charge, and a point charge's Sommerfeld factor at HSE06's harmonic mean mass. That analysis is by our own code. There is no spin–orbit coupling, dispersion term, vibrational entropy or narrowing of the gap by vibrations.", "lab_check": {"result": "This kind missed most of the marks that were set before it was compared with measurements. Only its levels passed. The figures are HSE06's, mostly for Si, Ge and GaN, and no gate oxide or silicon nitride was checked.", "levels": "Passed in HSE06 and DD-r²SCAN, and missed in the other two. 55 of 57 were found, and missed by 0.13 eV on average (10% of the gap), and by up to 0.67. DD-r²SCAN's missed by 0.13, HISS's by 0.18 and r²SCAN's by 0.28. Differences within a host missed by 0.14 eV, which is 90% of their mean size, though those over 0.2 eV had the right sign in 93% of pairs. The only three in oxides (Ga₂O₃ and ZnO) were all about 0.4 eV too shallow (34 to 71% of their depth). HSE06's gaps of GaN and AlN are 8% too narrow, and the other hybrids' 5 to 16% too wide. Oxides' gaps may be further off.", "relaxation_energies": "Missed. 20 were too large by 0.17 eV on average (53% of the measured mean), as an offset and not a factor, and the other hybrids' were larger still. In GaN about 0.07 eV of that comes from how the measured ones are defined. Changes within a host were good to 28%, and those over 0.1 eV had the right sign in 96% of pairs. Ten phonon energies were 37% too low, largely as they leave out the ions beyond the cell.", "light": "Missed. All 16 energies were too low, by 0.45 eV on average (17%; DD-r²SCAN's missed by 12% and HISS's by 11%) and by up to 1.3 in ZnO, though changes over 0.2 eV within a host all had the right sign. Ten widths in GaN were within 11% on average, but their order was unreliable.", "cross_sections": "Missed badly. 30 of 44 got a value. The 16 that release under three times their relaxation energy were off by a median factor of 10, and by up to 10⁵. The other 14 were off by a median factor of about 6,000, and by up to 10¹⁰ or more, nearly all too low, as were all 7 at attractive centres.", "barriers": "Missed. The cross-sections' own had a value for only 11, which missed by 0.02 eV on average, or as much as their size. Of the 16 classical barriers on the curves, 8 were under 0.1 eV, and the rest were 0.12 to 2.3 eV. So a high barrier or a small cross-section here doesn't show that the real capture is slow."}, "known_error": "A random sample, of 69 levels of 25 defects, was repeated in HSE06 in a cell about twice as large, at one k-point. In gaps over 2 eV the levels moved by 0.3% of the gap on average, the relaxation energies by 1.5% of their mean and the barriers by 5% of theirs. In narrower gaps those were 1.3%, 7% and 27%, the last mostly in a few cases. Cross-sections typically moved under twofold, but at worst by over 10⁵ (in Ge). By the later, fuller set of those repeats, about one in nine distances between the minima, and one in seven Huang–Rhys factors, moved by 10% or more. Searching 26 crossings in all coordinates changed their barriers by about 20% of their mean, and lowered 5 by over 0.1 eV. In a small cell, VASP's HSE06 repeated 172 sums of the two relaxation energies to 0.3% of their mean in the wider gaps, and to 0.5% in the narrower. In one more it ended in another electronic state, and was 55% higher. A barrier that rests on an extended curve is rough. Searching 61 defects again, with three times the random moves, found a lower state at 7 of their 183 stable charges (4%).", "definitions": "Q is the mass-weighted distance along the straight line from the higher charge's minimum (x = 0) to the lower's (x = 1). A charge's relaxation energy is its energy at the other's structure above its own minimum. Its phonon energy is from the cell's curvature along Q about that minimum, and its Huang–Rhys factor counts the phonons in its relaxation. A barrier on the curves is the least classical energy at which the two states meet, with the carrier at its band's edge. Tunnelling or a crossing off the line can make a real activation energy far lower, and a repulsive centre's field adds to it. Marcus's is (released − λ)²/4λ, for the mean relaxation energy λ, where the two are within twofold. A capture is inverted if it releases more than the final charge's relaxation energy. Light's energies are vertical ones, between the level and that band's edge. They're given where they lie in the gap and both charges keep the carrier on the defect, and don't show that it glows. A width is at half height, for a Gaussian. It takes one vibration along the line for all those in the cell, and so is narrower than they would give wherever soft and stiff ones both take part. A cross-section is for direct capture by many phonons alone, into one final structure, and is the coefficient over √(3kT/m), with the density-of-states mass. It leaves out capture through excited or hydrogen-like states, other vibrations, Auger capture and light, so a real one can be far larger. The carrier is taken to be in its band, though many oxides trap holes by themselves. A host's atom between the sites, with an empty site beside it, has sometimes just swung aside by about 1 Å, with its bonds whole. A small v is a vacancy.", "notes_with_values_in_HSE06_unless_they_name_another_method": ["In this host HSE06 traps a hole with no defect, about 0.24 eV from its band's edge. So a defect binds one only by as much as its level is deeper than that.", "Some of these results are doubtful; see the notes after them."], "band_gap_eV": {"HSE06": 4.21, "DD-r²SCAN": 5.54, "HISS": 5.39, "r²SCAN": 3.02}, "level_above_valence_band_eV": {"HSE06": 2.14, "DD-r²SCAN": 2.99, "HISS": 2.83, "r²SCAN": 1.28}, "distance_between_the_minima_u½Å": {"HSE06": 2.72, "DD-r²SCAN": 2.72, "HISS": 2.8, "r²SCAN": 2.58}, "longest_move_of_an_atom_Å": {"HSE06": 0.21, "DD-r²SCAN": 0.21, "HISS": 0.22, "r²SCAN": 0.2}, "part_of_each_relaxation_energy_from_ions_beyond_the_cell_eV": 0.3, "states": [{"charge": -1, "net_spin_μB": 2, "structure_in_HSE06": "One Ga lies between the sites, with 6 O at 1.97 to 2.00 Å. One In lies on a 6-fold site of Ga, with 6 O at 2.08 to 2.23 Å. A 4-fold site of Ga is empty, 1.86 Å from the Ga and 3.15 Å from the In. A 4-fold site of Ga is empty, 1.75 Å from the Ga and 5.27 Å from the In. The two empty sites are 3.61 Å apart. Those two atoms are 4.00 Å apart.", "relaxation_energy_eV": {"HSE06": 1.24, "DD-r²SCAN": 1.37, "HISS": 1.43, "r²SCAN": 0.86}, "phonon_energy_meV": {"HSE06": 33, "DD-r²SCAN": 35, "HISS": 35, "r²SCAN": 31}, "Huang_Rhys_factor": {"HSE06": 32.0, "DD-r²SCAN": 35.0, "HISS": 36.0, "r²SCAN": 22.0}}, {"charge": -2, "net_spin_μB": 1, "structure_in_HSE06": "One Ga lies between the sites, with 6 O at 1.96 to 2.01 Å. One In lies on a 6-fold site of Ga, with 6 O at 2.07 to 2.25 Å. A 4-fold site of Ga is empty, 1.86 Å from the Ga and 3.10 Å from the In. A 4-fold site of Ga is empty, 1.75 Å from the Ga and 5.26 Å from the In. The two empty sites are 3.61 Å apart. Those two atoms are 3.97 Å apart.", "relaxation_energy_eV": {"HSE06": 1.28, "DD-r²SCAN": 1.39, "HISS": 1.44, "r²SCAN": 0.83}, "phonon_energy_meV": {"HSE06": 36, "DD-r²SCAN": 37, "HISS": 37, "r²SCAN": 34}, "Huang_Rhys_factor": {"HSE06": 31.0, "DD-r²SCAN": 33.0, "HISS": 35.0, "r²SCAN": 19.0}}], "electron_capture": {"reaction": "In_Ga–v_Ga(-1) + e⁻ → In_Ga–v_Ga(-2)", "centre": "repulsive", "energy_released_eV": {"HSE06": 2.07, "DD-r²SCAN": 2.55, "HISS": 2.56, "r²SCAN": 1.74}, "barrier_rests_on_an_extended_curve_in": "HSE06, DD-r²SCAN and HISS", "Marcus's_barrier_eV": {"HSE06": 0.13, "DD-r²SCAN": 0.25, "HISS": 0.22, "r²SCAN": 0.24}, "emitted_light_eV": {"HSE06": 0.79, "DD-r²SCAN": 1.16, "HISS": 1.12, "r²SCAN": 0.91}, "its_width_at_0_K_eV": {"DD-r²SCAN": 0.57, "HISS": 0.58, "r²SCAN": 0.41}, "absorbed_light_that_frees_the_carrier_eV": {"HSE06": 3.31, "DD-r²SCAN": 3.92, "HISS": 3.99, "r²SCAN": 2.6}, "direct_multiphonon_cross_section_at_300_K_cm²": {"HSE06": 1.3e-18, "DD-r²SCAN": 3e-20, "HISS": 5.2e-20, "r²SCAN": 6.5e-21}, "its_range_among_the_hybrids_in_decades": 1.6, "in_HSE06": {"coupling_eV_per_u½Å": 0.0092, "coupling_taken_at": "In_Ga–v_Ga(-2)", "Sommerfeld_factor_at_300_K": 0.029, "coefficient_at_300_K_cm³_per_s": 2.9e-11, "cross_section_cm²": {"150 K": 2.2e-19, "450 K": 3.5e-18}, "its_activation_energy_near_300_K_eV": 0.07}}, "hole_capture": {"reaction": "In_Ga–v_Ga(-2) + h⁺ → In_Ga–v_Ga(-1)", "centre": "attractive", "energy_released_eV": {"HSE06": 2.14, "DD-r²SCAN": 2.99, "HISS": 2.83, "r²SCAN": 1.28}, "barrier_rests_on_an_extended_curve_in": "HSE06, DD-r²SCAN, HISS and r²SCAN", "barrier_on_the_curves_eV": {"r²SCAN": 0.06}, "Marcus's_barrier_eV": {"HSE06": 0.15, "DD-r²SCAN": 0.47, "HISS": 0.34, "r²SCAN": 0.06}, "emitted_light_eV": {"HSE06": 0.9, "DD-r²SCAN": 1.63, "HISS": 1.4, "r²SCAN": 0.42}, "its_width_at_0_K_eV": {"HSE06": 0.52, "DD-r²SCAN": 0.57, "HISS": 0.59}, "absorbed_light_that_frees_the_carrier_eV": {"HSE06": 3.42, "DD-r²SCAN": 4.38, "HISS": 4.27, "r²SCAN": 2.11}, "doubts_on_the_cross_section": "In r²SCAN the curves cross close to the minimum at which the coupling was taken, where a coupling that is linear in the move vanishes, so the cross-section may be off tenfold or more, mostly by being too small. An attractive centre often captures much faster through its hydrogen-like states.", "direct_multiphonon_cross_section_at_300_K_cm²": {"HSE06": 1.9e-16, "DD-r²SCAN": 8.1e-20, "HISS": 3.2e-18, "r²SCAN": 3.1e-15}, "its_range_among_the_hybrids_in_decades": 3.4, "in_HSE06": {"coupling_eV_per_u½Å": 0.016, "coupling_taken_at": "In_Ga–v_Ga(-2)", "Sommerfeld_factor_at_300_K": 56.0, "coefficient_at_300_K_cm³_per_s": 1.2e-09, "cross_section_cm²": {"150 K": 1.2e-16, "450 K": 3.7e-16}, "its_activation_energy_near_300_K_eV": 0.04}}, "agreement_between_methods": {"the_level_lies": {"in the gap's upper half": "HSE06, DD-r²SCAN and HISS", "in the gap's lower half": "r²SCAN"}, "the_lower_barrier_on_the_curves_is": {"the electron's": "HSE06, DD-r²SCAN and HISS", "the hole's": "r²SCAN"}, "the_electron's_capture_is": {"inverted": "HSE06, DD-r²SCAN, HISS and r²SCAN"}, "the_hole's_capture_is": {"inverted": "HSE06, DD-r²SCAN, HISS and r²SCAN"}, "range_of_λ_among_the_hybrids_as_percent_of_its_mean": 13}, "atoms_in_HSE06": {"orbital_that_takes_the_carrier": "By Löwdin's projections at x = 0.5 and one k-point, which can make like atoms differ, it has 83% on O5 (mostly p), and 1% on the half of the atoms that is furthest from the defect.", "bonds_and_near_distances_that_change_most_Å_from_-1_to_-2": ["Ga3–O13 2.050 → 2.290", "Ga4–O16 2.023 → 2.191", "Ga3–O5 1.979 → 1.816", "O5–Ga4 1.981 → 1.824", "O5–O3 3.090 → 3.177", "O15–Ga5 2.080 → 1.994", "O5–O4 3.086 → 3.154", "O14–Ga2 2.044 → 1.978", "O3–O4 2.856 → 2.901"], "shortest_distances_between_a_vacancy's_neighbours_Å": ["O–O 2.93 → 2.94 (2.96 in the perfect crystal)", "O–O 2.94 → 2.95 (2.96 in the perfect crystal)", "O–O 2.99 → 2.99 (2.96 in the perfect crystal)", "O–O 2.99 → 3.00 (2.96 in the perfect crystal)"], "columns": "atom | place at x = 0, in Å from the defect's middle | move to x = 1, in Å | moments at x = 0 and 1, in μB | Bader charges likewise", "about_those_places": "The cell is periodic, and some of these atoms lie nearer to each other, or to the defect's middle, by their images in the next cell than by these places."}, "curves_in_HSE06": {"columns": "x | Q in u½Å | the cell's energy in eV above its own minimum, of In_Ga–v_Ga(-1) | of In_Ga–v_Ga(-2). Brackets mark a point that the curve leaves out, as one charge's electrons are changing their state there or before it, and a dash one that wasn't obtained.", "points": ["-1.54 | -4.18 | 2.638 | –", "-1.16 | -3.15 | 1.423 | –", "-0.78 | -2.11 | 0.612 | –", "-0.38 | -1.03 | 0.143 | (1.163)", "0.00 | 0.00 | 0.000 | (0.983)", "0.25 | 0.68 | 0.061 | 0.586", "0.50 | 1.36 | 0.241 | 0.267", "0.75 | 2.04 | 0.540 | 0.069", "1.00 | 2.72 | 0.945 | 0.000", "1.36 | 3.69 | (1.578) | 0.153", "1.70 | 4.63 | – | 0.619", "2.04 | 5.55 | – | 1.421", "2.38 | 6.46 | – | 2.626"]}, "host_crystal": {"primitive_cell_Å": ["0.0000 3.0398 0.0000", "-1.3888 0.0000 5.6410", "6.1283 -1.5199 0.0022"], "supercell_matrix": [[-2, -2, -1], [-4, 1, 0], [1, -1, -2]], "nearest_image_Å": 12.6, "means_over_directions_in_r²SCAN": {"optical_permittivity": 3.78, "static_permittivity": 11.0, "mean_longitudinal_optical_phonon_meV": 80}, "masses_of_one_band_and_valley_in_HSE06": {"electron": {"density_of_states": 0.27, "harmonic_mean": 0.27}, "hole": {"density_of_states": 3.7, "harmonic_mean": 3.6}}}, "notes_on_the_results": {"notes_with_values_in_HSE06_unless_they_name_another_method": ["This In_Ga–v_Ga(-2) lies 0.03 eV above the lowest that was found at that charge. The level between the two charges' lowest states is at 2.11 eV from the valence band's edge.", "When the lowest In_Ga–v_Ga(-2) was given a hole, it relaxed to a state 0.55 eV above the lowest In_Ga–v_Ga(-1).", "In HSE06 the carrier changes its orbital on the defect between the minima. The curves keep to one orbital, so barriers beyond that change are less sure.", "In r²SCAN the curves leave out one or more points at or between the minima, from where the energy or slope breaks from their trend, so barriers beyond that are less sure."]}, "run_times": ["HSE06 relaxation and search for lower electronic states in our DFT code, 4 runs (169 atoms): 28 to 56 s each on one H100.", "HSE06 in our DFT code: both charges' relaxations, the points of both curves, and the searches for lower electronic states (169 atoms): 272 s on one H100.", "HSE06 relaxation of the perfect supercell, and band edges in the primitive cell, in our DFT code (170 atoms): 19 s on one H200.", "HSE06 electron–phonon couplings with the band edges in our DFT code (169 atoms): 222 s on one H100.", "DD-r²SCAN in our DFT code: both charges' relaxations, the points of both curves, and the searches for lower electronic states (169 atoms): 408 s on one H100.", "DD-r²SCAN relaxation of the perfect supercell, and band edges in the primitive cell, in our DFT code (170 atoms): 17 s on one H200.", "HISS in our DFT code: both charges' relaxations, the points of both curves, and the searches for lower electronic states (169 atoms): 372 s on one H100.", "HISS relaxation of the perfect supercell, and band edges in the primitive cell, in our DFT code (170 atoms): 51 s on one H200.", "r²SCAN in our DFT code: both charges' relaxations, the points of both curves, and the searches for lower electronic states (169 atoms): 1,600 s on 32 vCPUs (Intel Xeon 6975P-C).", "r²SCAN relaxation of the perfect supercell, and band edges in the primitive cell, in our DFT code (170 atoms): 20 s on 32 vCPUs (AMD EPYC)."]}